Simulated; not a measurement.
{"formula": "YCu2O4", "space_group": "C2/c", "property": "lattice thermal conductivity", "of": {"temperature_K": 300}, "method": {"name": "the phonons' Boltzmann equation with three-phonon, four-phonon and isotope scattering but none by spins, and wave-like tunnelling between branches, on forces from r²SCAN", "program": "The DFT code, phono3py 4.13 and FourPhonon 1.3, with our own scripts for the force constants", "known_error": "In our test of r²SCAN near 300 K on 44 crystals that are bonded in three dimensions, it lay typically 13% above single crystals' measured values and 50% above polycrystals', and one in ten was off by a factor of 2. None of those was a metal or a magnet, or held hydrogen."}, "notes": ["Those differ slightly, which adds to the error of any difference between the runs, and can by itself fail a check.", "The crystal is taken as perfectly ordered, and any mixing of its elements on one kind of site, as in a solid solution, would usually lower the conductivity, and greatly if their masses differ widely.", "The conductivity is a mean over directions, for the perfect lattice as it is at 0 K, whether or not that survives to this temperature.", "The force constants were fitted to the forces in 98 randomly displaced supercells, with Born charges found by perturbation theory with PBEsol+U, on the crystal as relaxed in that, with a U of 7 eV on Cu.", "The forces are those of the antiferromagnetic state that was calculated, at 0 K. Heat that the spins carry is left out, and so is their scattering of phonons. That scattering would lower the lattice's part, above all where the spins are disordered. In our test at 300 K, MnF₂, MnO and MnTe, and NiO and Fe₂O₃ with a U, came out at 0.7 to 1.4 times their measured conductivities, but Cr₂O₃ at 3.4 times.", "The strongest bonds set the cubic forces' share, which says little of a loosely held atom.", "The carriers' medians are weighted by the heat that each mode carries, and that of the free path needn't be the product of the other two. These medians follow whichever modes still carry the heat, so more scattering can raise them.", "Branches are counted from the lowest at each wavevector.", "The phonons' mesh has 630 wavevectors, and a listed mode's share of the heat is that of all its equivalent wavevectors together. The modes nearest Γ also stand for the longer waves that the mesh misses, so their shares, and those of the lowest frequencies, depend on the mesh.", "Tunnelling between branches is in the conductivity, and is left out of the shares of the heat and of the medians.", "The grains' walls are taken to scatter every phonon. The values by axis within one grain have the bulk crystal's tunnelling.", "An element's sites are numbered in the order in which the structure lists them.", "The heat capacity and the diffusivity too are the vibrations' alone.", "Wavevectors q are in the reciprocal axes of the conventional cell.", "The remaining notes are on the crystal's structure and ground state.", "r²SCAN can choose the wrong magnetic order, or give one to a crystal that really has none."], "caution": "The crystal's structure or ground state is in some doubt; see the notes after the results.", "values": {"conductivity_W_per_m_K": 18, "conductivity_by_axis_W_per_m_K": {"a": 19, "b": 19, "c": 19}, "principal_conductivities_W_per_m_K": [17, 19, 19], "isotopically_pure_conductivity_W_per_m_K": 19, "conductivity_in_100_nm_grains_W_per_m_K": 10, "conductivity_by_axis_within_one_100_nm_grain_W_per_m_K": {"a": 10, "b": 11, "c": 10}, "frequency_below_which_heat_is_carried_in_100_nm_grains_cm-1": {"50%": 101, "90%": 214}, "percent_of_heat_by_the_lowest_three_branches_in_100_nm_grains": 69, "lattice_thermal_diffusivity_mm2_per_s": 6.2, "isochoric_heat_capacity_MJ_per_m3_K": 2.96, "heat_carriers": {"median_free_path_nm": 75, "median_speed_km_per_s": 3.4, "median_lifetime_ps": 20, "percent_of_heat_capacity_that_carries_half_the_heat": 1.1}, "frequency_below_which_heat_is_carried_cm-1": {"50%": 75, "90%": 168}, "percent_of_heat_by_frequency_cm-1": {"0 to 25": 6, "25 to 50": 18, "50 to 75": 25, "75 to 100": 18, "100 to 125": 13, "125 to 150": 8, "150 to 175": 4, "175 to 200": 2, "200 to 225": 2, "over 225": 5}, "percent_of_heat_by_branch": {"1": 33, "2": 24, "3": 25, "4": 3, "5": 2, "6": 1, "7 to 42": 11}, "modes_that_carry_the_most_heat": [{"branch": 3, "at": "q = (1/7, 0, 0)", "equivalent_wavevectors": 2, "frequency_cm-1": 53, "speed_km_per_s": 6.2, "lifetime_ps": 58, "percent_of_heat": 2.2}, {"branch": 3, "at": "q = (1/7, 0, −1/9)", "equivalent_wavevectors": 2, "frequency_cm-1": 47, "speed_km_per_s": 6.6, "lifetime_ps": 55, "percent_of_heat": 1.9}, {"branch": 3, "at": "q = (1/7, 1/5, −1/9)", "equivalent_wavevectors": 4, "frequency_cm-1": 69, "speed_km_per_s": 7.0, "lifetime_ps": 27, "percent_of_heat": 1.9}, {"branch": 1, "at": "q = (1/7, 0, −1/9)", "equivalent_wavevectors": 2, "frequency_cm-1": 17, "speed_km_per_s": 2.5, "lifetime_ps": 370, "percent_of_heat": 1.8}, {"branch": 3, "at": "q = (0, 1/5, 0)", "equivalent_wavevectors": 2, "frequency_cm-1": 56, "speed_km_per_s": 7.9, "lifetime_ps": 32, "percent_of_heat": 1.6}, {"branch": 2, "at": "q = (1/7, 0, −1/9)", "equivalent_wavevectors": 2, "frequency_cm-1": 24, "speed_km_per_s": 3.5, "lifetime_ps": 170, "percent_of_heat": 1.6}, {"branch": 3, "at": "q = (1/7, 1/5, 0)", "equivalent_wavevectors": 4, "frequency_cm-1": 72, "speed_km_per_s": 6.7, "lifetime_ps": 23, "percent_of_heat": 1.6}, {"branch": 3, "at": "q = (0, 0, 1/9)", "equivalent_wavevectors": 2, "frequency_cm-1": 56, "speed_km_per_s": 6.0, "lifetime_ps": 45, "percent_of_heat": 1.5}], "heat_capacity_weighted_anharmonic_linewidth_percent_of_frequency": 0.92, "cubic_forces_at_classical_thermal_displacements_percent_of_harmonic": 16, "four_phonon_percent_of_heat_carrying_phonons_scattering": 3, "tunnelling_percent_of_conductivity": 2}, "structure": {"cell": {"a": 7.843, "b": 9.561, "c": 5.599, "beta": 133.68}, "sites": [["Y", "4e", 0, 0.3752, 0.25], ["Cu", "4a", 0, 0, 0], ["Cu", "4c", 0.25, 0.25, 0], ["O", "8f", 0.154, 0.1786, 0.1954], ["O", "8f", 0.2106, 0.425, 0.0995]], "relaxed_in": "r²SCAN", "starting_structure": "a calculated one from the Materials Project"}, "ground_state": {"method": "r²SCAN", "program": "dft", "energy_above_hull_meV_per_atom": 0, "magnetic_order": "antiferromagnetic"}, "notes_on_the_results": {"notes": ["The direction of the lowest principal value lies 23° from the normal to b and c.", "The conductivity would be 3% higher without four-phonon scattering, and unchanged in the relaxation-time approximation.", "Our own correction for the longest sound waves, which phono3py's mesh samples poorly, gives 13% of the conductivity.", "Tunnelling isn't calculated again for the mean values without four-phonon scattering, with one isotope of each element and in grains, but is held at 0.36 W/(m K).", "By the fitted force constants, the lowest optical mode at Γ is 155 cm⁻¹, moving the atoms mostly along c, with 75% of its kinetic energy on Cu (71% on Cu1) and 22% on Y; and the lowest mode of the waves that double the cell, at q = (1/2, 1/2, 1/2), is 89 cm⁻¹, with 52% of its kinetic energy on Y, 25% on Cu (25% on Cu1) and 23% on O (14% on O1).", "A separate calculation of its harmonic spectrum, by frozen waves, found no imaginary mode at its own wavevectors.", "The remaining notes are on the crystal's structure and ground state.", "Without a U, the gap in r²SCAN of a compound with moments on an open d shell can be several times too narrow."]}, "run_times": {"this_property": ["Drawing of randomly displaced supercells: 2 s on 4 vCPUs (Intel Xeon).", "r²SCAN single point, 103 runs (spin-polarised): from 35 s (42 atoms, 32 k-points) to 4.0 min (70 atoms, 72 k-points) on 16 vCPUs (AMD EPYC), summing to 2.4 h.", "r²SCAN single point (56 atoms, 32 k-points, spin-polarised): 4.1 min on 16 vCPUs (AMD EPYC).", "PBEsol+U single point, 4 runs (14 atoms, spin-polarised): from 9 s (36 k-points, light settings) to 15 s (60 k-points) on 4 vCPUs (AMD EPYC), summing to 47 s.", "PBEsol+U single point, 2 runs (14 atoms, spin-polarised): 22 s (245 k-points) and 24 s (256 k-points) on 16 vCPUs (AMD EPYC).", "PBEsol+U search for the lowest filling of the orbitals, 2 runs (14 atoms, 16 k-points, spin-polarised, light settings): 7 to 16 s each on 4 vCPUs (AMD EPYC).", "PBEsol+U relaxation (14 atoms, 120 k-points, spin-polarised, 7 steps): 30 s on 16 vCPUs (AMD EPYC).", "PBEsol+U single point with band energies, 3 runs (14 atoms, 245 k-points, spin-polarised): from 18 s (bands at 15 k-points) to 50 s (bands at 448 k-points) on 16 vCPUs (AMD EPYC), summing to 87 s.", "PBEsol+U DFPT permittivity and Born charges with their ground state (14 atoms, 245 k-points, 768-point k-mesh for the field's response in a reduced basis, spin-polarised): 8.7 min on 32 vCPUs (AMD EPYC).", "phono3py and FourPhonon, phonon Boltzmann transport with three-phonon scattering and randomly sampled four-phonon processes, after a fit of force constants to given forces (14 atoms, 630 three-phonon q-points): 5.9 min on 16 vCPUs (AMD EPYC).", "Together these used 47 vCPU-hours."]}}